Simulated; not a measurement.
{"formula": "Li2CeNpSe4", "space_group": "P2/m", "property": "a calculation that gave no result", "of": {"calculation": "an absorption spectrum", "settings": {"gap": "HSE06", "wavelength": 589, "thickness": 500}}, "method": {"name": "an absorption spectrum, for the crystal as relaxed in r²SCAN", "program": "dft"}, "notes": ["The remaining notes are on the crystal's structure and ground state.", "r²SCAN leaves the 4f electron of trivalent Ce at the Fermi level, which can make an insulator a metal. A partly filled 4f shell has several states in r²SCAN, and a calculation can end in one that is up to 0.1 eV per atom above the lowest.", "A partly filled 5f shell has several states in r²SCAN, and a calculation can end in one that is up to 0.1 eV per atom above the lowest, with another gap and another ranking of the magnetic orders.", "The ground state's moments on neptunium are the spins alone, without the orbital moments that spin–orbit coupling brings. The real moments on neptunium, and their order, may be quite different, or they may vanish.", "Beside the open 4f shell of trivalent Ce, Eu or Yb, the gap in r²SCAN usually opens at the 4f levels, and was 4 to 8 times too narrow in our tests on five oxides.", "r²SCAN can choose the wrong magnetic order, or give one to a crystal that really has none."], "caution": "The crystal's structure or ground state is in some doubt; see the notes after the results.", "structure": {"cell": {"a": 6.95, "b": 4.219, "c": 7.314, "beta": 110.44}, "sites": [["Li", "1a", 0, 0, 0], ["Li", "1f", 0, 0.5, 0.5], ["Ce", "1e", 0.5, 0.5, 0], ["Np", "1g", 0.5, 0, 0.5], ["Se", "2m", 0.242, 0, 0.7446], ["Se", "2n", 0.2431, 0.5, 0.2503]], "relaxed_in": "r²SCAN", "starting_structure": "a calculated one from the Alexandria database"}, "ground_state": {"method": "r²SCAN", "program": "dft", "energy_above_hull_meV_per_atom": 3, "magnetic_order": "ferromagnetic", "kind_of_order_is_decided_in_this_method": false}, "notes_on_the_results": {"notes": ["The electrons settled in another state when the spectrum was calculated.", "The remaining notes are on the crystal's structure and ground state.", "The magnetic order is undecided, since the states that were compared may fill their orbitals differently."]}, "run_times": {"this_calculation": ["r²SCAN single point with independent-particle optics, 3 runs (8 atoms, 200 k-points, spin-polarised): from 6.3 min (1 k-point for the optics, 37 empty bands) to 8.8 min (62 empty bands, k·p interpolation between the k-points) on 16 vCPUs, summing to 22 min."]}}